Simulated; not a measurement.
{"formula": "CaCo4Si6", "space_group": "I-42m", "property": "Bader charges", "method": {"name": "r²SCAN, with Bader's analysis of the density", "program": "our DFT code", "known_error": "In our tests on over 100 crystals, our DFT code's and VASP's mean charges of an element differed by 0.01 e in the median, and by about 0.3 e at most, in perchlorates, where our DFT code's match a calculation with all the electrons."}, "notes": ["Sites are numbered by element in the order of the structure's list, and are given only where an element's atoms differ by 0.05 e or more.", "A Bader charge is not an oxidation state: in a salt it's usually smaller, and in an alloy it also counts how the atoms share the space.", "Our own script averages the atoms' charges, and gives any maximum of the density on a bond between two like atoms of a non-metal or metalloid to those atoms.", "Electrons between the atoms, as in an electride, count as an atom's unless the density has a maximum there.", "The remaining notes are on the crystal's structure and ground state.", "r²SCAN puts the magnetic metals Cr, Fe and Co too low in energy beside many of their compounds, so one that has been made can seem unstable, most of all where that element is among its competing phases."], "structure": {"cell": {"a": 6.018, "c": 8.237}, "sites": [["Ca", "2a", 0, 0, 0], ["Co", "8i", 0.1705, 0.1705, 0.4122], ["Si", "4c", 0, 0.5, 0], ["Si", "8i", 0.1814, 0.1814, 0.6948]], "relaxed_in": "r²SCAN", "starting_structure": "a calculated one from the Open Quantum Materials Database"}, "values": {"mean_charges_e": {"Ca": 1.33, "Co": -0.79, "Si": 0.3}, "charges_of_unlike_sites_e": {"Si1": 0.2, "Si2": 0.36}, "mean_basin_volumes_Å3": {"Ca": 11.5, "Co": 13.1, "Si": 14.2}}, "ground_state": {"method": "r²SCAN", "program": "our DFT code", "energy_above_hull_meV_per_atom": 92, "magnetic_order": "none"}, "run_times": {"this_property": ["Our DFT code, r²SCAN single point with Bader charges (11 atoms, 600 k-points): 45 s on 4 vCPUs (AMD EPYC)."]}}